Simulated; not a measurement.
{"formula": "SrSnTe2", "space_group": "P4/mmm", "property": "refractive index and optical absorption", "method": {"name": "r²SCAN+rVV10 by independent particles, moved to HSE06's gap, without excitons, local fields, phonons or spin–orbit coupling", "program": "dft", "known_error": "In our tests on 54 crystals with direct gaps over 1.2 eV, it missed the refractive index measured below the gap by 3% on average, while Abbe numbers were about a quarter too high, and absorption near the edge was often only half the measured."}, "notes": ["The remaining notes are on the crystal's structure and ground state.", "The ground state's two gaps alone don't show whether spin–orbit coupling has inverted the bands.", "Without spin–orbit coupling, a narrow gap in r²SCAN+rVV10 of a compound of Sb, Te, Hg or Tl can be too wide as well as too narrow.", "With spin–orbit coupling a gap in r²SCAN+rVV10 is usually too narrow, unless the bands are inverted, so it needn't be nearer the real one than the gap without."], "caution": "Some of these results are doubtful; see the notes after them.", "values": {"refractive_index_at_long_wavelengths": 4.22, "electronic_permittivity": 17.8, "refractive_index_at_589_nm": 3.78, "refractive_index_at_589_nm_by_polarisation": {"across c": 4.09, "along c": 3.07}, "birefringence_at_long_wavelengths": 0.241, "birefringence_at_589_nm": 1.019, "abbe_number": null, "onset_of_direct_absorption_at_1_per_μm_eV": 0.85, "onset_above_band_gap_eV": 0.13, "onset_of_direct_absorption_at_10_per_μm_eV": 1.28, "direct_absorption_at_589_nm_per_μm": 88, "efficiency_of_an_ideal_solar_cell_0.5_μm_thick_by_direct_absorption_percent": 21.9}, "structure": {"cell": {"a": 4.605, "c": 6.525}, "sites": [["Sr", "1a", 0, 0, 0], ["Sn", "1d", 0.5, 0.5, 0.5], ["Te", "1b", 0, 0, 0.5], ["Te", "1c", 0.5, 0.5, 0]], "relaxed_in": "r²SCAN+rVV10", "starting_structure": "a calculated one from the Open Quantum Materials Database"}, "ground_state": {"method": "r²SCAN+rVV10", "program": "dft", "energy_above_hull_meV_per_atom": 32, "magnetic_order": "none"}, "notes_on_the_results": {"notes": ["Every transition is moved up by 0.16 eV, which makes the least direct gap 0.72 eV, as in HSE06. That is also its band gap.", "The transition across r²SCAN+rVV10's least direct gap, at R, is allowed: its Kane energy 2|p|²/m is 1.74 eV, as a mean over polarisations (2.6 across c and 0.00 along c). Another strong transition lies only 0.07 eV higher, and isn't counted.", "The polarisations' onsets lie close together: their spread, from where one reaches 1 per μm to where all do, is 0.05 eV.", "Up to 8 eV, the mean ε₂, smoothed, has peaks of 35 at 1.9 eV, 7.5 at 5.0 eV and 6.8 at 6.7 eV.", "Light of 589 nm lies above the direct gap, so the index there is the real part of a complex one, which we haven't tested and which can change fast with the wavelength. The mean index doesn't rise from 656 nm to 486, where it is 5.64 and 2.71, so it has no Abbe number.", "Sunlight (AM1.5G) offers 59.5 mA/cm² above the band gap of 0.72 eV, of which a film 500 nm thick on a mirror, with no reflection at its front, absorbs 54.0. With only the radiative loss of a perfect absorber with that gap, a film's efficiency would be 21.9%.", "Spin–orbit coupling, which is left out, narrows the least direct gap by 0.24 eV, and may move the onsets by as much. A solar cell's efficiency could be far from this one.", "The onsets share the error of HSE06's gap. In our tests on 27 semiconductors to which it gave under 1 eV, HSE06 missed the measured gap by 0.2 eV on average."]}, "run_times": {"this_property": ["HSE06 single point with band energies (4 atoms, 108 k-points, bands at 3 k-points): 13 s on 16 vCPUs (AMD EPYC).", "r²SCAN+rVV10 single point with independent-particle optics, 2 runs (4 atoms, 256 k-points): 10 s (1 k-point for the optics, 13 empty bands) and 1.9 min (30 empty bands) on 4 vCPUs (AMD EPYC).", "Together these used 12 vCPU-minutes."]}}